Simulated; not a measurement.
{"film": "amorphous Nb₂O₅", "guest": "W", "method": "Plane-wave PAW DFT in our DFT code, at Γ, in fixed periodic cells with one added atom of the guest. Many starts were proposed by a learned potential, and r²SCAN found every structure here, with a cutoff of 330 eV, coarse grids and a held total spin. Energies are single points at those structures, with a free spin and the program's search for lower electronic states, in r²SCAN, r²SCAN+rVV10 and PBEsol at 570 eV, and in HSE06 and DD-PBE0 at 510 eV. (The cutoffs are smooth, and the program's warnings quote their upper ends, 10% higher.) Another method may prefer another site, spin or path than r²SCAN's. DD-PBE0 is PBE0 with 1/ε∞ of exact exchange, here 0.21. A full shell with a wide gap was tested for a magnetic state only in r²SCAN. There is no spin–orbit coupling, and no thermal or zero-point term. A cell's highest filled and lowest empty Kohn–Sham levels are given where they lie at the guest, shifted for its images, which can put them outside the gap.", "cells": "The film is modelled by 6 periodic cells, with no surface, which were chosen from 8 for a low energy and a wide gap. First the learned potential PET-MAD-S 1.6 quenched them from the melt at a median rate of about 60 K/ps, with springs to keep hot anions from pairing. r²SCAN, in an earlier build of our DFT code, then aged each by keeping whichever of over 100 local disturbances lowered it, and r²SCAN+rVV10 relaxed it to zero stress. This record uses 2 of them.", "check_against_measurements": "We found no measured energy of solution or charge level to check these against. Ten ions' bonds in silica, two silicate glasses and As₂Se₃ were a mean of 3.7% from those in X-ray absorption, and mostly too long, which missed our mark of 3%. The measured ions have compensating charges nearby, which these lack, and six are in a glass of another composition.", "known_errors": "Cells scatter by a median 0.14 eV, and in 10 trials another seed's first search moved the stablest energy by a mean of 0.15 eV (each about 6% of a typical one), and at worst by 0.65 eV. In cells four times as large, 9 energies at charge +1 moved by a mean of 0.02 eV (about 1%), 16 at +2 by 0.10 eV (2%), and 10 at higher charges by 0.25 eV (5%), and at worst by 0.53 eV. About a tenth of charged sites have a potential that is centred away from the guest, and can be further off. VASP's r²SCAN, at the same structures, differed from 21 energies of solution by a mean of 0.04 eV (1.5%). A search twice as hard found a site over 0.1 eV lower for 16 of 81 charges, and ended that much higher for 3. Real films have rarer and deeper sites, and other defects, than a few small cells do, and their density may differ.", "film_alone": {"atoms_in_a_cell": {"Nb": 30, "O": 75}, "density_g_per_cm3": 4.68, "r²SCAN_permittivity_at_Γ_as_a_median_of_three_cells": {"static": 28.26, "optical": 4.8}, "gap_at_Γ_eV": {"r²SCAN": 3.12, "r²SCAN+rVV10": 3.12, "PBEsol": 2.72, "HSE06": 4.12, "DD-PBE0": 4.53}}, "definitions": "An energy of solution is that of moving one atom from its own crystal (bcc W, relaxed in each semilocal method on a dense mesh), or from the vacuum, to the lowest site found in a cell. Any electrons go to or from the middle of that method's gap. A real contact sets another Fermi level, and each eV higher adds the charge × 1 eV, so a negative energy needn't mean that the metal dissolves. A charge is the whole cell's, and needn't be the guest's oxidation state. Its images are corrected by Kumagai and Oba's scheme. Charges from 0 to +6 were tried. A learned potential relaxed over 100 starts in a cell, in its voids and its bonds, and at each charge r²SCAN relaxed the lowest few and some others. In cell 1 r²SCAN also started from low sites found there for Au, Mo and Fe. In cell 2 r²SCAN also started from low sites found there for Mo and Co. The guest replaces no atom, so a slow reaction with the film could end lower. A charge has values only if r²SCAN leaves no loose electron, hole or spin in the film in at least half of the cells, though the film's own bonds may take up or give a pair of electrons. A level under 0 or over the gap lies in a band. Two of the film's atoms count as bonded up to 0.33 Å over their covalent radii's sum, unless both are Si, Ge, B or P and they share two or more N, O or C neighbours. A bond is listed as broken or made only if their distance also changes by over 0.5 Å, and a metal's contacts with metals, Si or Ge aren't listed.", "stablest_charge_at_mid-gap": {"r²SCAN": "+6", "r²SCAN+rVV10": "+6", "PBEsol": "+6", "HSE06": "+6", "DD-PBE0": "+6"}, "its_mean_energy_of_solution_eV": {"from_its_crystal": {"r²SCAN": -6.32, "r²SCAN+rVV10": -6.36, "PBEsol": -5.61}, "from_the_free_atom": {"r²SCAN": -14.25, "r²SCAN+rVV10": -14.71, "PBEsol": -14.75, "HSE06": -14.99, "DD-PBE0": -14.85}}, "references'_moments_μB": {"the_free_atom": 6.0}, "mean_charge_levels_over_the_valence_edge_eV": {"r²SCAN": {"+6/+2": 2.83, "+2/+1": 2.84, "+1/0": 2.84}, "r²SCAN+rVV10": {"+6/+2": 2.81, "+2/+1": 2.83, "+1/0": 2.83}, "PBEsol": {"+6/+2": 2.47, "+2/+1": 2.48, "+1/0": 2.52}, "HSE06": {"+6/+2": 3.56, "+2/0": 3.62}, "DD-PBE0": {"+6/+2": 3.72, "+2/0": 3.78}}, "methods_agree_on": {"the_stablest_charge": true, "the_sign_from_its_crystal": true, "the_sign_from_the_free_atom": true}, "by_charge": {"0": {"mean_from_its_crystal_eV": {"r²SCAN": 1.29, "r²SCAN+rVV10": 1.19, "PBEsol": 1.12}, "mean_from_the_free_atom_eV": {"r²SCAN": -6.64, "r²SCAN+rVV10": -7.17, "PBEsol": -8.03, "HSE06": -5.88, "DD-PBE0": -6.0}, "r²SCAN_lowest_sites": {"cell 1": {"from_its_crystal_eV": 1.36, "film's_bonds_changed": {"broken": {"Nb–O": 2}, "made": {"Nb–O": 1}}, "neighbours_Å": "O 2.03, O 2.05, O 2.05, O 2.05, O 2.12, O 2.13, Nb 2.57", "guest's_Bader_charge_e": 1.85, "cell's_moment_μB": 0, "highest_filled_level": {"over_the_film's_valence_edge_eV": 2.46, "share_on_the_guest": 0.24}, "atoms_within_3.6_Å_of_the_guest_xyz": "O -1.67 1.03 -0.50; O -0.86 -1.72 -0.70; O 0.49 1.89 0.61; O 0.75 0.64 -1.80; O 1.50 -1.40 0.54; O -1.08 -0.61 1.74; Nb 2.05 0.75 1.37; Nb -0.16 -2.33 1.28; Nb 2.38 -0.59 -1.18; Nb -1.27 2.80 0.32; O -1.56 1.79 2.31; O 3.36 0.59 -0.03; O 1.34 0.40 3.17; O 1.52 -1.79 -2.58; Nb -0.06 1.69 -3.11; O -3.37 -0.82 -0.76"}, "cell 2": {"from_its_crystal_eV": 1.22, "film's_bonds_changed": {"broken": {"Nb–O": 6}, "made": {"Nb–O": 6}}, "neighbours_Å": "O 1.95, O 1.98, O 2.06, O 2.08, O 2.14, O 2.18", "guest's_Bader_charge_e": 2.18, "cell's_moment_μB": 2.0, "atoms_within_3.6_Å_of_the_guest_xyz": "O -1.86 0.39 0.42; O 1.02 0.28 -1.68; O 0.63 1.86 0.64; O 1.70 -1.16 0.31; O -0.98 -1.64 -0.98; O 0.12 -0.19 2.17; Nb -2.25 -0.20 -1.46; Nb 0.36 -2.17 1.64; Nb 0.55 1.63 2.62; O -1.91 1.58 -2.13; O -1.65 -2.35 1.88; Nb 0.89 0.08 -3.49"}}}, "+1": {"mean_from_its_crystal_eV": {"r²SCAN": 0.01, "r²SCAN+rVV10": -0.08, "PBEsol": -0.04}, "mean_from_the_free_atom_eV": {"r²SCAN": -7.92, "r²SCAN+rVV10": -8.44, "PBEsol": -9.19, "HSE06": -7.4, "DD-PBE0": -7.48}, "r²SCAN_lowest_sites": {"cell 1": {"from_its_crystal_eV": 0.21, "charge_correction_in_that_eV": 0.1, "film's_bonds_changed": {"broken": {"Nb–O": 2}, "made": {"Nb–O": 1}}, "neighbours_Å": "O 2.01, O 2.01, O 2.03, O 2.04, O 2.11, O 2.16", "guest's_Bader_charge_e": 1.98, "cell's_moment_μB": 1.0, "guest's_Hirshfeld_moment_μB": 0.44, "highest_filled_level": {"over_the_film's_valence_edge_eV": 2.36, "share_on_the_guest": 0.32}, "atoms_within_3.6_Å_of_the_guest_xyz": "O -1.65 1.04 -0.49; O 0.51 1.84 0.64; O -0.85 -1.72 -0.67; O 0.81 0.61 -1.77; O -1.04 -0.62 1.73; O 1.54 -1.42 0.52; Nb 2.07 0.75 1.44; Nb -0.09 -2.35 1.28; Nb 2.49 -0.65 -1.22; Nb -1.27 2.80 0.35; O -1.53 1.79 2.31; O 3.29 0.60 -0.01; O 1.53 -1.80 -2.53; O 1.35 0.35 3.19; Nb 0.00 1.68 -3.08; O -3.34 -0.83 -0.77"}, "cell 2": {"from_its_crystal_eV": -0.2, "charge_correction_in_that_eV": 0.12, "film's_bonds_changed": {"broken": {"Nb–O": 6}, "made": {"Nb–O": 6}}, "neighbours_Å": "O 1.94, O 1.99, O 2.06, O 2.08, O 2.15, O 2.19", "guest's_Bader_charge_e": 2.18, "cell's_moment_μB": 1.0, "atoms_within_3.6_Å_of_the_guest_xyz": "O -1.86 0.39 0.41; O 1.04 0.26 -1.68; O 0.64 1.86 0.63; O 1.69 -1.16 0.34; O -0.99 -1.63 -0.98; O 0.11 -0.19 2.18; Nb -2.25 -0.19 -1.47; Nb 0.36 -2.17 1.67; Nb 0.55 1.64 2.61; O -1.93 1.61 -2.13; O -1.67 -2.32 1.91; Nb 0.87 0.06 -3.48"}}}, "+2": {"mean_from_its_crystal_eV": {"r²SCAN": -1.27, "r²SCAN+rVV10": -1.35, "PBEsol": -1.16}, "mean_from_the_free_atom_eV": {"r²SCAN": -9.19, "r²SCAN+rVV10": -9.71, "PBEsol": -10.31, "HSE06": -9.0, "DD-PBE0": -9.04}, "r²SCAN_lowest_sites": {"cell 1": {"from_its_crystal_eV": -0.99, "charge_correction_in_that_eV": 0.26, "film's_bonds_changed": {"broken": {"Nb–O": 2}, "made": {"Nb–O": 1}}, "neighbours_Å": "O 1.96, O 1.98, O 1.99, O 2.01, O 2.04, O 2.17, Nb 2.58", "guest's_Bader_charge_e": 2.22, "cell's_moment_μB": 0, "highest_filled_level": {"over_the_film's_valence_edge_eV": 2.03, "share_on_the_guest": 0.31}, "atoms_within_3.6_Å_of_the_guest_xyz": "O 0.54 1.77 0.66; O -0.82 -1.67 -0.68; O -1.60 1.06 -0.52; O 0.90 0.54 -1.72; O -1.00 -0.54 1.70; O 1.67 -1.34 0.36; Nb 0.06 -2.25 1.26; Nb 2.17 0.75 1.44; Nb -1.21 2.85 0.32; Nb 2.76 -0.72 -1.38; O 3.20 0.70 -0.15; O -1.51 1.87 2.25; O -3.28 -0.80 -0.85; Nb 0.19 1.66 -3.07; O 1.46 0.31 3.17; O 1.65 -1.78 -2.59"}, "cell 2": {"from_its_crystal_eV": -1.55, "charge_correction_in_that_eV": 0.24, "film's_bonds_changed": {"broken": {"Nb–O": 6}, "made": {"Nb–O": 6}}, "neighbours_Å": "O 1.95, O 1.99, O 2.06, O 2.08, O 2.16, O 2.19", "guest's_Bader_charge_e": 2.19, "cell's_moment_μB": 0, "highest_filled_level": {"over_the_film's_valence_edge_eV": 1.91, "share_on_the_guest": 0.32}, "atoms_within_3.6_Å_of_the_guest_xyz": "O -1.86 0.40 0.42; O 1.02 0.25 -1.69; O 0.64 1.85 0.63; O 1.69 -1.17 0.32; O -1.00 -1.63 -1.00; O 0.12 -0.20 2.18; Nb -2.25 -0.18 -1.47; Nb 0.35 -2.18 1.66; Nb 0.56 1.62 2.61; O -1.91 1.60 -2.15; O -1.66 -2.33 1.91"}}}, "+6": {"mean_from_its_crystal_eV": {"r²SCAN": -6.32, "r²SCAN+rVV10": -6.36, "PBEsol": -5.61}, "mean_from_the_free_atom_eV": {"r²SCAN": -14.25, "r²SCAN+rVV10": -14.71, "PBEsol": -14.75, "HSE06": -14.99, "DD-PBE0": -14.85}, "r²SCAN_lowest_sites": {"cell 1": {"from_its_crystal_eV": -6.11, "charge_correction_in_that_eV": 1.04, "film's_bonds_changed": {"broken": {"Nb–O": 16}, "made": {"Nb–O": 12}}, "neighbours_Å": "O 1.71, O 1.83, O 1.89, O 2.02, O 2.08, O 2.30", "guest's_Bader_charge_e": 3.11, "cell's_moment_μB": 0, "atoms_within_3.6_Å_of_the_guest_xyz": "O -0.07 1.71 0.03; O -0.72 -0.31 1.65; O 1.85 -0.06 0.39; O -0.16 -0.13 -2.01; O -1.79 -0.96 -0.43; O 0.43 -2.25 -0.19; Nb -1.58 -2.85 -0.22; O -2.62 1.15 -1.58; Nb -2.26 -0.47 -2.50; Nb 3.15 1.32 0.66"}, "cell 2": {"from_its_crystal_eV": -6.54, "charge_correction_in_that_eV": 1.09, "film's_bonds_changed": {"broken": {"Nb–O": 17}, "made": {"Nb–O": 14}}, "neighbours_Å": "O 1.76, O 1.83, O 1.88, O 1.89, O 1.94", "guest's_Bader_charge_e": 3.15, "cell's_moment_μB": 0, "atoms_within_3.6_Å_of_the_guest_xyz": "O -1.72 -0.01 -0.39; O 0.69 -1.68 -0.23; O -0.07 -0.24 1.86; O 0.84 0.48 -1.62; O 0.55 1.82 0.35; O -1.25 -2.58 1.36; Nb 0.94 2.60 -1.60; O 2.84 -0.54 1.56; O -1.07 2.26 -2.14; Nb 0.24 -3.40 0.62; O -2.81 -0.29 2.06; Nb -1.27 -1.47 3.03"}}}}, "charges_with_no_value": {"+3": "In r²SCAN an electron lies in the film, away from the guest, in most or all of the cells.", "+4": "In r²SCAN an electron lies in the film, away from the guest, in most or all of the cells.", "+5": "In r²SCAN much of the spin lies in the film, away from the guest, in most or all of the cells."}, "doubts": ["Some of these results are doubtful; see the notes after them."], "notes_on_the_results": {"doubts": ["At charge 0 in cell 2, in r²SCAN, r²SCAN+rVV10, PBEsol, HSE06 and DD-PBE0, an electron lies in the film, away from the guest.", "At charge 0 in cell 2, the program questions the state or energy in HSE06 and DD-PBE0 (gap_may_close).", "At charge 0 in cell 2, the film ends 0.42 eV lower in r²SCAN once the guest is taken out again, and that gain isn't counted.", "At charge +1 in cell 2, in r²SCAN, r²SCAN+rVV10, PBEsol, HSE06 and DD-PBE0, an electron lies in the film, away from the guest.", "At charge +1 in cell 2, the program questions the state or energy in HSE06 and DD-PBE0 (gap_may_close).", "At charge +1 in cell 2, the film ends 0.42 eV lower in r²SCAN once the guest is taken out again, and that gain isn't counted.", "At charge +1, the cells' sites rank quite differently in HSE06 than in r²SCAN, so the mean there is probably too high, and its levels unsure.", "At charge +2 in cell 2, the film ends 0.42 eV lower in r²SCAN once the guest is taken out again, and that gain isn't counted."]}, "run_times": ["the guest's starting places, by geometry alone, 2 runs: 5 to 6 s each on 4 vCPUs (AMD EPYC 9755).", "relaxations with a learned potential, and not DFT, 28 runs (106 atoms): 7 to 27 s each on one shared H100.", "relaxations at each charge, in r²SCAN at the searches' cutoff, in our DFT code, 2 runs (106 atoms): 291 to 301 s each on one H100.", "relaxations at each charge, in r²SCAN at the searches' cutoff, in our DFT code, 16 runs (106 atoms): 381 to 5,023 s each on 4 vCPUs (AMD EPYC 9755).", "single points in r²SCAN, then r²SCAN+rVV10, then PBEsol, with the search for lower states, in our DFT code, 16 runs (105 to 106 atoms): 90 to 893 s each on 8 vCPUs (AMD EPYC, AMD EPYC 9755, Intel Xeon).", "single points in HSE06, then DD-PBE0, with the search for lower states, in our DFT code, 2 runs (105 atoms): 14 to 19 s each on one H200.", "relaxations of the film with the guest taken out, in r²SCAN at the searches' cutoff, in our DFT code, 3 runs (105 atoms): 305 to 1,288 s each on 4 vCPUs (AMD EPYC 9755).", "single points in r²SCAN, with the search for lower states, in our DFT code, 4 runs (105 atoms): 74 to 581 s each on 8 vCPUs (AMD EPYC 9755).", "single points in HSE06, then DD-PBE0, with the search for lower states, in our DFT code, 14 runs (106 atoms): 16 to 65 s each on one H100.", "the free atom in r²SCAN, in our DFT code (1 atoms): 44 s on 8 vCPUs (AMD EPYC).", "the free atom in r²SCAN+rVV10, in our DFT code (1 atoms): 45 s on 8 vCPUs (AMD EPYC).", "the free atom in PBEsol, in our DFT code (1 atoms): 18 s on 8 vCPUs (AMD EPYC).", "the free atom in HSE06, in our DFT code (1 atoms): 46 s on 8 vCPUs (AMD EPYC).", "the free atom in DD-PBE0, in our DFT code (1 atoms): 61 s on 8 vCPUs (AMD EPYC 9755).", "the guest's own crystal, relaxed in r²SCAN, in our DFT code (1 atoms): 10 s on 8 vCPUs (AMD EPYC).", "the guest's own crystal, relaxed in r²SCAN+rVV10, in our DFT code (1 atoms): 9 s on 8 vCPUs (AMD EPYC).", "the guest's own crystal, relaxed in PBEsol, in our DFT code (1 atoms): 8 s on 8 vCPUs (AMD EPYC)."]}